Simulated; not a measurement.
{"formula": "FePSe", "space_group": "P2_1/c", "property": "relaxed structure and formation energy", "method": {"name": "r²SCAN", "program": "dft", "known_error": "On compounds other than oxides and halides in our tests, it missed measured formation enthalpies by 0.06 eV per atom and volumes by 1.6% on average. Its competing phases and elements may have used any of our builds. Put on one zero, their energies agreed within 0.13 meV per atom in nine of ten, but about one magnetic run in fifty ended in another state."}, "notes": ["A learned potential took the relaxation's first steps, and DFT finished it. No distortion of lower symmetry was looked for, except any that an order of spins or orbitals brings, so the crystal may be unstable against one.", "The hull is built from a list of measured and predicted phases of these elements, in the same method. Most of those were relaxed by a learned potential and then loosely by DFT, which in a few left the potential's cell as it was.", "In our tests the cohesive energies of 22 transition metals missed by 0.4 eV per atom on average, and a compound carries its elements' errors in proportion.", "A crystal with this formula and space group has been made, but this one began from another, predicted structure, and needn't have the same arrangement of atoms.", "The gap in r²SCAN is typically 20 to 30% too narrow, by our tests."], "structure": {"cell": {"a": 5.763, "b": 5.688, "c": 5.766, "beta": 112.62}, "sites": [["Fe", "4e", 0.2159, 0.0103, 0.2088], ["P", "4e", 0.1481, 0.1393, 0.8312], ["Se", "4e", 0.3437, 0.6224, 0.1395]], "relaxed_in": "r²SCAN", "before_relaxation": {"source": "a calculated one from the Open Quantum Materials Database", "space_group": "P2_1/c", "cell": {"a": 5.772, "b": 5.691, "c": 5.791, "beta": 112.81}, "sites": [["Fe", "4e", 0.2166, 0.0096, 0.2083], ["P", "4e", 0.148, 0.1418, 0.8314], ["Se", "4e", 0.3442, 0.6238, 0.1377]]}}, "values": {"formation_energy_eV_per_atom": -0.387, "energy_above_hull_meV_per_atom": 3, "cohesive_energy_eV_per_atom": 3.91, "band_gap_eV": 1.2, "gap_is_direct": false, "least_direct_gap_eV": 1.25, "density_g_per_cm3": 6.31, "volume_Å3_per_atom": 14.54, "magnetic_order": "none", "dimensions_of_bonding": 3, "is_polar": false, "nearest_neighbours_Å": {"Fe–P": 2.19, "P–Se": 2.38}, "neighbours": {"Fe": "3 P (2 at 2.19 and 1 at 2.20 Å), 3 Se (1 at 2.41, 1 at 2.42 and 1 at 2.43 Å) and 1 Fe at 2.72 Å [FeP₃Se₃ octahedron, angles 81 to 103°]", "P": "3 Fe (2 at 2.19 and 1 at 2.20 Å) and 1 Se at 2.38 Å", "Se": "1 P at 2.38 Å and 3 Fe (1 at 2.41, 1 at 2.42 and 1 at 2.43 Å)"}, "lowest_mixture_of_other_formulas": [{"formula": "Fe4Se5", "space_group": "P4/n", "share_of_atoms": 0.545, "formation_energy_eV_per_atom": -0.429, "structure_is_from": "our own calculations"}, {"formula": "FeP4", "space_group": "C2/c", "share_of_atoms": 0.404, "formation_energy_eV_per_atom": -0.353, "structure_is_from": "the Materials Project"}, {"formula": "FePSe3", "space_group": "P-1", "share_of_atoms": 0.051, "formation_energy_eV_per_atom": -0.261}], "energy_above_that_mixture_meV_per_atom": 3}, "measured": ["Measured: density 6.2 g/cm³ (arsenopyrite type, 298 K, X-ray density)."], "notes_on_the_results": {"notes": ["Through its 3 Se, Fe shares an edge with 1 Fe, and corners with 4 Fe (Fe–Se–Fe 118 to 122°). That count leaves out P.", "The formation energy is relative to ferromagnetic bcc Fe, black P (measured enthalpies usually start from red P or else from white P, which lies higher) and trigonal Se.", "Another structure of this formula, one built by analogy with a form of CoPSe, in space group Pbca, lies 17 meV per atom above the crystal.", "The relaxed crystal is itself among the listed phases, one from OQMD.", "No moments survive from a start with parallel spins.", "The band gap is indirect, from the zone-boundary point k = (0, 0.5, 0.5) to Γ. The least direct gap lies at a point near k = (0.04, 0.43, 0.32). Here k is in the reciprocal axes of the conventional cell."]}, "run_times": {"relaxation_and_ground_state": ["The learned potential PET-OMat, first guess at the structure, which DFT may not use (12 atoms): 9 s on 4 vCPUs (Intel Xeon).", "r²SCAN single point, 2 runs (12 atoms): 12 s (252 k-points) and 16 s (48 k-points, spin-polarised) on 4 vCPUs (AMD EPYC).", "r²SCAN relaxation (12 atoms, 48 k-points, 7 steps): 10 s on 4 vCPUs (AMD EPYC).", "r²SCAN single point with band energies (12 atoms, 48 k-points, bands at 121 k-points): 9 s on 16 vCPUs (AMD EPYC).", "r²SCAN single point with band energies, 2 runs (12 atoms, 48 k-points): 7 s (bands at 15 k-points) and 14 s (bands at 49 k-points) on 4 vCPUs (AMD EPYC).", "Together these used 6.9 vCPU-minutes."]}}